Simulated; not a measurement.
{"formula": "La2Si3", "space_group": "Cmcm", "property": "relaxed structure and formation energy", "method": {"name": "r²SCAN", "program": "dft", "known_error": "On alloys and other crystals with few anions or none in our tests, it missed measured formation enthalpies by 0.05 eV per atom and volumes by 1.5% on average. Its competing phases and elements may have used any of our builds. Put on one zero, their energies agreed within 0.13 meV per atom in nine of ten, but about one magnetic run in fifty ended in another state."}, "notes": ["A learned potential took the relaxation's first steps, and DFT finished it. No distortion of lower symmetry was looked for, except any that an order of spins or orbitals brings, so the crystal may be unstable against one.", "The hull is built from a list of measured and predicted phases of these elements, in the same method. Most of those were relaxed by a learned potential and then loosely by DFT, which in a few left the potential's cell as it was.", "The states at the Fermi level are averaged over about 0.1 eV.", "A label such as La1 counts that element's sites, in the structure's order.", "The formation energy is relative to double hcp La and diamond Si."], "caution": "Some of these results are doubtful; see the notes after them.", "structure": {"cell": {"a": 4.542, "b": 25.269, "c": 4.053}, "sites": [["La", "4c", 0, 0.0682, 0.25], ["La", "4c", 0, 0.7985, 0.25], ["Si", "4c", 0, 0.3829, 0.25], ["Si", "4c", 0, 0.4764, 0.25], ["Si", "4c", 0, 0.6709, 0.25]], "relaxed_in": "r²SCAN", "before_relaxation": {"source": "a calculated one from the Alexandria database", "space_group": "Cmcm", "cell": {"a": 4.513, "b": 25.285, "c": 4.051}, "sites": [["La", "4c", 0, 0.0683, 0.25], ["La", "4c", 0, 0.7985, 0.25], ["Si", "4c", 0, 0.3823, 0.25], ["Si", "4c", 0, 0.4762, 0.25], ["Si", "4c", 0, 0.6719, 0.25]]}}, "values": {"formation_energy_eV_per_atom": -0.747, "energy_above_hull_meV_per_atom": 20, "cohesive_energy_eV_per_atom": 5.12, "band_gap_eV": 0.0, "states_at_fermi_level_per_eV_per_atom": 0.56, "unenhanced_sommerfeld_coefficient_mJ_per_K2_per_mol_of_atoms": 1.32, "density_g_per_cm3": 5.17, "volume_Å3_per_atom": 23.26, "magnetic_order": "ferromagnetic", "kind_of_order_is_decided_in_this_method": false, "net_moment_μB_per_formula_unit": 0.19, "dimensions_of_bonding": 3, "is_polar": false, "nearest_neighbours_Å": {"Si–Si": 2.35, "La–Si": 3.12}, "neighbours": {"La1": "12 Si (6 at 3.25, 4 at 3.29 and 2 at 3.45 Å) and 6 La (2 at 3.93, 2 at 4.00 and 2 at 4.05 Å)", "La2": "7 Si (2 at 3.12, 4 at 3.14 and 1 at 3.22 Å) and 6 La (4 at 3.91 and 2 at 3.93 Å)", "Si1": "3 Si (1 at 2.36 and 2 at 2.44 Å) and 6 La (2 at 3.12 and 4 at 3.29 Å)", "Si2": "3 Si (2 at 2.35 and 1 at 2.36 Å) and 6 La at 3.25 Å", "Si3": "2 Si at 2.44 Å (112° apart) and 7 La (4 at 3.14, 1 at 3.22 and 2 at 3.45 Å)"}, "lowest_mixture_of_other_formulas": [{"formula": "La3Si5", "space_group": "P-62c", "share_of_atoms": 0.533, "formation_energy_eV_per_atom": -0.753, "structure_is_by_analogy": true}, {"formula": "La3Si4", "space_group": "Immm", "share_of_atoms": 0.467, "formation_energy_eV_per_atom": -0.783, "structure_is_from": "Alexandria"}], "energy_above_that_mixture_meV_per_atom": 20}, "notes_on_the_results": {"notes": ["Learned potentials relaxed some other structures of this formula and put them higher, and DFT didn't calculate them, so one may still be lower. The nearest are in space groups P-1 and Imm2, and are estimated to lie about 20 and 35 meV per atom higher.", "The relaxed crystal is itself among the listed phases, one built by analogy with a form of Tb₂Si₃.", "The magnetic order is undecided, since the lowest states are too close to rank with confidence. DFT often gives a metal weak moments that the real one lacks, so this one's may not be real."]}, "run_times": {"relaxation_and_ground_state": ["The learned potential PET-MAD, first guess at the structure, which DFT may not use (10 atoms): 16 s on 4 vCPUs (AMD EPYC).", "r²SCAN single point, 9 runs (10 atoms): from 10 s (144 k-points, light settings) to 86 s (144 k-points, spin-polarised, light settings) on 4 vCPUs (AMD EPYC), summing to 4.1 min.", "r²SCAN single point, 6 runs (spin-polarised): from 10 s (10 atoms, 270 k-points, light settings) to 22 s (20 atoms, 135 k-points, light settings) on 16 vCPUs (AMD EPYC), summing to 98 s.", "r²SCAN relaxation, 3 runs (10 atoms): from 9 s (168 k-points, 4 steps) to 18 s (168 k-points, spin-polarised, 5 steps) on 16 vCPUs (AMD EPYC), summing to 43 s.", "r²SCAN single point with band energies (10 atoms, 384 k-points, bands at 198 k-points, spin-polarised): 30 s on 16 vCPUs (AMD EPYC).", "Together these used 63 vCPU-minutes."]}}